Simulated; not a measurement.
{"formula": "TiCu2Zn", "space_group": "P4/mmm", "property": "optical response and colour of a metal", "method": {"name": "r²SCAN", "program": "dft", "known_error": "In our tests on 21 metals, its reflectance near 633 nm missed the measured one by 4 percentage points in the median, but by 19 to 28 in copper, TiN and AuAl₂, and in an earlier test by 38 in VN."}, "notes": ["The spectrum is that of independent particles, without local fields or spin–orbit coupling. The free electrons' damping isn't calculated, but taken as 0.1 eV. The transitions between bands are smeared by 0.1 eV, and their lifetimes, which would smooth peaks and dips, are left out.", "A reflectance is a flat surface's at normal incidence, and the colour is that of its mirror reflection in daylight. They and ε are means over polarisations. The film is free-standing and has that mean ε, and the sunlight is AM1.5G. The sphere is far smaller than the wavelength, and a value for a range is a mean over photon energy. The dip is the lowest clear local minimum from 390 to 750 nm, and its place is only rough.", "r²SCAN puts the filled d bands of Cu too high, so any transitions from them begin too low, in a true metal by some tenths of an eV. These are the figures of the magnetic order that is given, and can change much with that order. The plasma energy and colour can be far off if the moments are false.", "The lowest plasmon is taken as the first energy at which ε₁ rises through zero with an ε₂ under 2, or under 5 if that zero is sharp. The strongest peak of energy loss can lie far higher. Over 8 eV ε₁ often grazes zero, so the plasmon can be many eV wide, and another zero could have counted. Its energy hasn't been tested against measurement.", "The remaining notes are on the crystal's structure and ground state.", "r²SCAN can give a metal moments that are too large, or that the real one lacks, and can choose the wrong order."], "structure": {"cell": {"a": 2.818, "c": 6.726}, "sites": [["Ti", "1a", 0, 0, 0], ["Cu", "2h", 0.5, 0.5, 0.2688], ["Zn", "1b", 0, 0, 0.5]], "relaxed_in": "r²SCAN", "starting_structure": "a calculated one from the Open Quantum Materials Database"}, "values": {"unscreened_plasma_energy_of_free_electrons_eV": 6.4, "least_unscreened_plasma_energy_over_polarisations_eV": 5.62, "polarisation_of_plasmon_and_onset": "across c", "lowest_plasmon_eV": 13.9, "interband_onset_eV": null, "reflectance_percent": {"450 nm": 47, "550 nm": 42, "633 nm": 48, "650 nm": 51}, "permittivity_at_633_nm": {"ε1": -2.7, "ε2": 9.1}, "dip_in_reflectance": {"wavelength_nm": 570, "reflectance_percent": 41}, "interband_ε2": {"0.5 eV": 49, "0.75 eV": 40, "1 eV": 25, "1.25 eV": 15, "1.5 eV": 10, "2 eV": 8.7, "3 eV": 12, "5 eV": 7.6}, "plasmonic_quality_−ε1/ε2_at_633_nm": 0.29, "colour_CIELAB": {"L*": 72, "a*": 3, "b*": -4, "C*": 5}, "sunlight_absorbed_by_an_opaque_piece_percent": 36, "daylight_through_a_10_nm_film_percent": 37, "width_of_hyperbolic_range_eV": 0.0, "absorption_of_a_small_sphere_in_water_um2_per_um3": {"400 to 700 nm": 20, "700 to 1350 nm": 5.8}, "mean_interband_ε2_from_800_to_2500_nm": 27}, "ground_state": {"method": "r²SCAN", "program": "dft", "energy_above_hull_meV_per_atom": 75, "magnetic_order": "ferromagnetic"}, "notes_on_the_results": {"notes": ["The free electrons' plasma energy is 6.40 eV (6.8 across c and 5.6 along c). The plasmon is given for light polarised across c, where the crystal conducts best. That polarisation's ε₁ first rises through zero at 2.13 eV, but with an ε₂ of 11 that is too damped to count as a plasmon. The lowest zero that is sharp, or has little loss, is the plasmon at 13.90 eV.", "Up to 8 eV, the mean ε₂ of the transitions between bands has local peaks of 14 at 2.6 eV and 11 at 5.4 eV. For light polarised across c, the ε₂ of the transitions between bands is already over 1 at 0.3 eV, the lowest energy that is looked at, so no onset is given. A clear window, in which it stays under 1 just above the plasmon, is looked for only where the plasmon lies under 5 eV.", "At 633 nm, depending on the polarisation, it reflects 50% across c and 43% along c, a contrast of 7 points.", "Between 0.5 and 5 eV, a small sphere of it in water absorbs with its most prominent peak at 4.92 eV, where its cross-section for each volume is 65 μm² per μm³ and ε is −0.87 + 6.1i for the polarisation that absorbs most. The sphere's plasmon needs ε₁ near −3.5 and a small ε₂.", "From 2.72 eV to 3.40 eV, ε₁ is negative for one polarisation and positive for another, and that is the widest of several such stretches. But to count as hyperbolic it has to be larger in size than ε₂ in both, and no such range is 0.05 eV wide. Within that stretch it comes nearest at 3.18 eV, where ε is −0.49 + 12i across c and 0.49 + 12i along c.", "The remaining notes are on the crystal's structure and ground state.", "The crystal lies 75 meV per atom above another structure of this formula, one from the Materials Project in space group Fm-3m."]}, "run_times": {"this_property": ["r²SCAN single point with independent-particle optics (4 atoms, 4,608 k-points, 56 bands, k·p interpolation between the k-points, spin-polarised): 4.2 min on 4 vCPUs (Intel Xeon)."]}}